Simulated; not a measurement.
{"formula": "Ba2ScAlSe5", "space_group": "Cmc2_1", "property": "effective masses", "method": {"name": "r²SCAN+rVV10 without spin–orbit coupling or phonons, as the bare bands' conductivity masses, averaged over each edge's carriers at 300 K", "program": "The DFT code and BoltzTraP2 26.3.1", "known_error": "In our tests against HSE06 with spin–orbit coupling, r²SCAN's mean masses were 8% off for the electrons of 12 semiconductors and 13% off for the holes of nine, which were mostly too light."}, "notes": ["A carrier's mass is the harmonic mean over directions.", "The distance to the next band is the least at one k-point, among the states within 0.1 eV of the edge.", "Coordinates of k are in the reciprocal axes of the conventional cell.", "The remaining notes are on the crystal's structure and ground state.", "The gap in r²SCAN+rVV10 is typically 20 to 30% too narrow, by our tests."], "structure": {"cell": {"a": 4.107, "b": 18.557, "c": 13.191}, "sites": [["Ba", "4a", 0, 0.1207, 0], ["Ba", "4a", 0, 0.1304, 0.3662], ["Sc", "4a", 0, 0.2075, 0.661], ["Al", "4a", 0, 0.4378, 0.2542], ["Se", "4a", 0, 0.0498, 0.6521], ["Se", "4a", 0, 0.2955, 0.0291], ["Se", "4a", 0, 0.3124, 0.306], ["Se", "4a", 0, 0.3462, 0.6806], ["Se", "4a", 0, 0.5, 0.4079]], "relaxed_in": "r²SCAN+rVV10", "starting_structure": "a calculated one from the Alexandria database"}, "values": {"electron_mass_mₑ": 0.59, "electron_masses_by_direction_mₑ": {"along a": 0.33, "along c": 0.67, "along b": 1.8}, "electron_density_of_states_mass_mₑ": 0.68, "effective_density_of_conduction_states_at_300_K_per_cm3": 1.4e+19, "conduction_bottom_at": "zone-boundary point k = (0, 1, 0)", "distance_to_the_next_conduction_band_eV": 0.33, "hole_mass_mₑ": 1.3, "hole_masses_by_direction_mₑ": {"along b": 0.66, "along c": 2.2, "along a": 2.6}, "hole_density_of_states_mass_mₑ": 1.7, "effective_density_of_valence_states_at_300_K_per_cm3": 5.4e+19, "valence_top_at": "Γ", "distance_to_the_next_valence_band_eV": 0.0}, "ground_state": {"method": "r²SCAN+rVV10", "program": "dft", "energy_above_hull_meV_per_atom": 9, "magnetic_order": "none"}, "run_times": {"this_property": ["r²SCAN+rVV10 single point with band energies, 6 runs (18 atoms, 20 k-points): from 14 s (bands at 28 k-points) to 1.7 min (bands at 320 k-points) on 16 vCPUs (AMD EPYC), summing to 5.6 min.", "BoltzTraP2, band interpolation and Boltzmann transport (18 atoms, 8 bands, 368 irreducible k-points): 9 s on 4 vCPUs (AMD EPYC).", "Together these used 91 vCPU-minutes."]}}